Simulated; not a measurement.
{"formula": "Ga4NbO8", "space_group": "C2/m", "property": "orbital make-up of the electronic states", "method": {"name": "r²SCAN, with Löwdin's projections of the states", "program": "our DFT code", "known_error": "In our tests on 61 crystals, our DFT code and VASP agreed within 0.05 eV on a centre and 1 point on a share nine times in ten, but another choice of orbitals often changes a share by 10 to 60% of itself, and typically moves a centre by 0.1 eV, or by 0.3 for an early metal's d and 0.7 for a metal's p."}, "notes": ["Our DFT code projects the states on free atoms' orbitals, made orthogonal by Löwdin's method, and our own script averages over energy, so counts and shares are approximate.", "A shell's centre is the mean energy of the middle 80% of its filled states, over all its element's atoms, and its marks are the means around their 10% and 90% points. Its count includes its share of the bonds, so a formally empty shell has one too.", "What a shell has below the lowest energy that is counted, as in the 2s bands of N, O and F, is left out, so its count can be short.", "Energies are from the valence-band top, and states are counted down to −12 eV, or −17 for Ga 4s. A shell may have gaps between its marks, so its centre is a mean and needn't be a level. Weight in a distant band can pull a mark far out, and the centre too.", "The shares of the highest filled and the lowest empty state are means over any states that are degenerate with them. Those within 0.3 eV can differ, since a flatter band nearby can outweigh that state.", "The rest of the states lies in shells that aren't named, such as most elements' outer s, or in no orbital, as between the atoms. Most metals' empty p shells aren't projected on, so their neighbours' counts and shares take in part of that weight.", "The remaining notes are on the crystal's structure and ground state.", "r²SCAN can choose the wrong magnetic order, or give one to a crystal that really has none."], "caution": "The crystal's structure or ground state is in some doubt; see the notes after the results.", "structure": {"cell": {"a": 12.414, "b": 3.01, "c": 9.788, "beta": 125.25}, "sites": [["Ga", "4i", 0.2363, 0, 0.6282], ["Ga", "4i", 0.4603, 0, 0.2903], ["Nb", "2a", 0, 0, 0], ["O", "4i", 0.1057, 0, 0.6777], ["O", "4i", 0.1705, 0, 0.2242], ["O", "4i", 0.3551, 0, 0.5445], ["O", "4i", 0.4372, 0, 0.089]], "relaxed_in": "r²SCAN", "starting_structure": "a calculated one, made by putting other elements into a structure from the Materials Project or the Crystallography Open Database and relaxing it with the learned potential PET-OMat"}, "values": {"filled_shells": {"Ga 4s": {"electrons_per_atom": 0.5, "centre_eV": -9.22, "lower_mark_eV": -10.2, "upper_mark_eV": -6.8}, "Ga 4p": {"electrons_per_atom": 0.7, "centre_eV": -7.05, "lower_mark_eV": -8.9, "upper_mark_eV": -5.2}, "Nb 4d": {"electrons_per_atom": 2.8, "centre_eV": -5.22, "lower_mark_eV": -8.5, "upper_mark_eV": -0.4}, "O 2p": {"electrons_per_atom": 4.9, "centre_eV": -5.93, "lower_mark_eV": -8.9, "upper_mark_eV": -4.2}}, "shares_within_0.3_eV_of_the_valence_band_top_percent": {"Nb 4d": 74, "O 2p": 18, "Ga 4s": 3, "Ga 4p": 2, "the rest": 2}, "shares_within_0.3_eV_of_the_conduction_band_bottom_percent": {"Nb 4d": 66, "O 2p": 19, "Ga 4s": 8, "Ga 4p": 4, "the rest": 4}, "shares_of_the_highest_filled_state_percent": {"Nb 4d": 75, "O 2p": 18, "Ga 4p": 2, "Ga 4s": 2, "the rest": 3}, "shares_of_the_lowest_empty_state_percent": {"Nb 4d": 63, "O 2p": 21, "Ga 4s": 9, "Ga 4p": 4, "the rest": 3}}, "ground_state": {"method": "r²SCAN", "program": "our DFT code", "energy_above_hull_meV_per_atom": 32, "magnetic_order": "antiferromagnetic"}, "notes_on_the_results": {"notes": ["The remaining notes are on the crystal's structure and ground state.", "In r²SCAN, a gap as narrow as this crystal's is often half the real one, or less."]}, "run_times": {"this_property": ["Our DFT code, r²SCAN single point with density of states (26 atoms, 100 k-points, 630-point k-mesh for the density of states, spin-polarised): 2.5 min on 16 vCPUs (AMD EPYC)."]}}